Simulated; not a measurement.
{"formula": "SnGe2Si", "space_group": "I-42d", "property": "infrared spectrum", "method": {"name": "r²SCAN, from the harmonic vibrations at Γ and the Born charges", "program": "dft", "known_error": "In our tests of r²SCAN on 200 measured infrared and Raman lines of 41 crystals, half of the frequencies were within 1.6% and nine in ten within 7%, soft ones worst, but no intensity was compared with a measurement."}, "notes": ["By symmetry, the optical modes are A1 + 3B1, seen in Raman spectra alone; 3B2 + 6E, seen in both Raman and infrared spectra; and 2A2, seen in neither.", "Only a few kinds of bond are examined in naming a mode's motion, so it may also stretch others.", "The lines are at their harmonic, transverse frequencies. Stability away from Γ wasn't calculated. Intensities are areas, averaged over directions and for a mole of the formula as it's written. A relative one has the largest as 100, and is null where symmetry forbids the line. Brackets give the direction of the field that is absorbed. Only the main shares of the kinetic energy are given.", "The values leave out spin–orbit coupling."], "caution": "Some of these results are doubtful; see the notes after them.", "values": {"infrared_active_lines": 9, "strongest_line_cm-1": 351, "its_intensity_km_per_mol": 13.1, "total_intensity_km_per_mol": 65.4, "highest_polar_longitudinal_frequency_cm-1": 391, "lines": [{"frequency_cm-1": 72, "symmetry": "E (⊥ c)", "relative_intensity": 3, "raman_active": true, "kinetic_energy": "Sn 55%, Ge 42%"}, {"frequency_cm-1": 100, "symmetry": "B1", "relative_intensity": null, "raman_active": true, "kinetic_energy": "Sn 62%, Ge 33%"}, {"frequency_cm-1": 108, "symmetry": "B2 (∥ c)", "relative_intensity": 61, "raman_active": true, "kinetic_energy": "Ge 54%, Sn 29%, Si 17%"}, {"frequency_cm-1": 122, "symmetry": "E (⊥ c)", "relative_intensity": 65, "raman_active": true, "kinetic_energy": "Ge 70%, Si 17%"}, {"frequency_cm-1": 194, "symmetry": "A1", "relative_intensity": null, "raman_active": true, "kinetic_energy": "Ge 100%"}, {"frequency_cm-1": 194, "symmetry": "A2", "relative_intensity": null, "raman_active": false, "kinetic_energy": "Ge 100%"}, {"frequency_cm-1": 202, "symmetry": "E (⊥ c)", "relative_intensity": 31, "raman_active": true, "kinetic_energy": "Sn 50%, Ge 38%"}, {"frequency_cm-1": 221, "symmetry": "B1", "relative_intensity": null, "raman_active": true, "kinetic_energy": "Ge 58%, Sn 37%"}, {"frequency_cm-1": 227, "symmetry": "A2", "relative_intensity": null, "raman_active": false, "kinetic_energy": "Ge 100%"}, {"frequency_cm-1": 228, "symmetry": "E (⊥ c)", "relative_intensity": 87, "raman_active": true, "kinetic_energy": "Ge 59%, Sn 40%"}, {"frequency_cm-1": 234, "symmetry": "B2 (∥ c)", "relative_intensity": 50, "raman_active": true, "kinetic_energy": "Ge 70%, Sn 30%"}, {"frequency_cm-1": 351, "symmetry": "E (⊥ c)", "relative_intensity": 100, "raman_active": true, "kinetic_energy": "Si 82%, Ge 17%", "motion": "stretches Ge–Si"}, {"frequency_cm-1": 376, "symmetry": "B1", "relative_intensity": null, "raman_active": true, "kinetic_energy": "Si 91%", "motion": "stretches Ge–Si"}, {"frequency_cm-1": 386, "symmetry": "E (⊥ c)", "relative_intensity": 45, "raman_active": true, "kinetic_energy": "Si 76%, Ge 24%", "motion": "stretches Ge–Si"}, {"frequency_cm-1": 391, "symmetry": "B2 (∥ c)", "relative_intensity": 56, "raman_active": true, "kinetic_energy": "Si 73%, Ge 27%", "motion": "stretches Ge–Si"}]}, "structure": {"cell": {"a": 5.837, "c": 11.575}, "sites": [["Sn", "4a", 0, 0, 0], ["Ge", "8d", 0.2837, 0.25, 0.125], ["Si", "4b", 0, 0, 0.5]], "relaxed_in": "r²SCAN", "starting_structure": "a calculated one from the Alexandria database"}, "ground_state": {"method": "r²SCAN", "program": "dft", "energy_above_hull_meV_per_atom": 38, "magnetic_order": "none"}, "notes_on_the_results": {"notes": ["The second strongest line, at 228 cm⁻¹, is 87% as strong as the strongest, so a small error could make them change places.", "The Born charges, as means over directions and each element's atoms, are 1.01 for Sn, −0.59 for Ge and 0.18 for Si.", "The remaining notes are on the crystal's structure and ground state.", "At its size, the gap in r²SCAN is typically 20 to 40% too narrow, by our tests, and can be under half the real one."]}, "run_times": {"this_property": ["r²SCAN DFPT Γ-point phonons, permittivity and Born charges with their ground state (8 atoms, 200 k-points, 2,025-point k-mesh for the density and further k-points of its own for the field's response): 1.8 min on 16 vCPUs (AMD EPYC)."]}}